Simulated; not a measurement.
{"formula": "Ba3CrO6", "space_group": "Cmc2_1", "property": "vacancy", "of": {"defect": "O vacancy", "site": ["O", "8b", 0.1624, 0.0046, 0.2599], "charge": 0}, "method": {"name": "r²SCAN supercell, relaxed in a fixed cell", "program": "dft", "known_error": "In 25 pure metals the vacancy's energy was 0.3 eV from the measured one on average and up to 1.1 eV off, and O's in twelve oxides 0.8 eV and up to 1.9; no alloy or metallic compound was checked, and of magnetic compounds only two oxides, whose O vacancies were 0.3 and 0.9 eV too high."}, "notes": ["It is in a supercell of 60 atoms that repeats every 10.3 Å.", "In the compound the chemical potential of O is at most its element's, and wherever it is lower, the vacancy costs less by as much.", "Only the neutral defect was calculated, though in a crystal with a gap a charged one may cost less.", "An element's sites are numbered in the order in which the structure lists them."], "structure": {"cell": {"a": 10.083, "b": 12.743, "c": 6.285}, "sites": [["Ba", "4a", 0, 0.0964, 0], ["Ba", "8b", 0.206, 0.4017, 0.0157], ["Cr", "4a", 0, 0.3142, 0.5646], ["O", "4a", 0, 0.3038, 0.3037], ["O", "4a", 0, 0.4385, 0.6426], ["O", "8b", 0.1315, 0.2579, 0.6694], ["O", "8b", 0.1624, 0.0046, 0.2599]], "relaxed_in": "r²SCAN", "starting_structure": "a calculated one from the Alexandria database"}, "values": {"formation_energy_with_its_atom_put_in_its_element_eV": 1.96, "the_same_with_no_atom_moved_eV": 4.03, "element_as": "O₂ molecules", "change_of_net_moment_muB": 2.0}, "ground_state": {"method": "r²SCAN", "program": "dft", "energy_above_hull_meV_per_atom": 18, "magnetic_order": "none"}, "notes_on_the_results": {"notes": ["Of the sites that DFT relaxed, the cheapest is O4.", "Relaxing moves the nearest atoms: 4 Ba by 0.30 Å outwards on average.", "The largest moments of single atoms, up to 0.6 μB, are on 1 Cr at 4.5 Å, 1 Cr at 4.6 Å and 1 Cr at 6.0 Å from the empty site. No start put an electron on a chosen atom, so other placements may be lower. The crystal's gap in r²SCAN is 0.94 eV, and the vacancy leaves 2.0 electrons in levels about 0.2 eV under the conduction band. Its empty levels lie down to about 0.1 eV under the conduction band. In so small a cell, the vacancy's energy can lie 0.5 eV from a lone one's.", "A learned potential (PET-OMat) gave DFT its first guess. It also pushed the atoms around this vacancy to look for other minima, and the lowest that it reached in that way led DFT to the same energy as another starting structure. From the undistorted crystal, DFT reached the same energy. Further sites were relaxed only with that potential, which puts O3, O2 and O1 higher, though it can misrank them.", "The remaining notes are on the crystal's structure and ground state.", "At its size, the gap in r²SCAN is typically 20 to 40% too narrow, by our tests, and can be under half the real one."]}, "run_times": {"this_property": ["The learned potential PET-OMat, relaxations of a supercell with a vacancy (59 atoms, 4 defect positions): 2.5 min on 16 vCPUs (AMD EPYC).", "r²SCAN relaxation in a fixed cell, 7 runs (8 k-points): from 42 s (60 atoms, 6 steps) to 3.6 min (59 atoms, spin-polarised, 7 steps) on 16 vCPUs, summing to 12 min.", "r²SCAN single point, 12 runs (59 atoms, spin-polarised): from 51 s (8 k-points) to 6.8 min (36 k-points) on 16 vCPUs, summing to 35 min.", "r²SCAN single point, 2 runs (20 atoms): 22 s (24 k-points) and 71 s (108 k-points) on 4 vCPUs (Intel Xeon).", "Together these used 13 vCPU-hours.", "Its runs, timed or not, include those on the perfect crystal, but not any shared ones behind its element's energy."]}}